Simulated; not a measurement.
{"formula": "Sc4In2O", "space_group": "I4/mmm", "property": "orbital make-up of the electronic states", "method": {"name": "r²SCAN, with Löwdin's projections of the states", "program": "our DFT code", "known_error": "In our tests on 61 crystals, our DFT code and VASP agreed within 0.05 eV on a centre and 1 point on a share nine times in ten, but another choice of orbitals often changes a share by 10 to 60% of itself, and typically moves a centre by 0.1 eV, or by 0.3 for an early metal's d and 0.7 for a metal's p."}, "notes": ["Our DFT code projects the states on free atoms' orbitals, made orthogonal by Löwdin's method, and our own script averages over energy, so counts and shares are approximate.", "A shell's centre is the mean energy of the middle 80% of its filled states, over all its element's atoms, and its marks are the means around their 10% and 90% points. Its count includes its share of the bonds, so a formally empty shell has one too.", "What a shell has below the lowest energy that is counted, as in the 2s bands of N, O and F, is left out, so its count can be short.", "Energies are from the Fermi level, and states are counted down to −12 eV, or −17 for In 5s. A shell may have gaps between its marks, so its centre is a mean and needn't be a level. Weight in a distant band can pull a mark far out, and the centre too.", "Densities of states are of both spins, and are converged to about 5%, except beside narrow peaks and in dips. Those at the Fermi level are averaged over about 0.1 eV, so beside a steep edge they take in its tail.", "The rest of the states lies in shells that aren't named, such as most elements' outer s, or in no orbital, as between the atoms. Most metals' empty p shells aren't projected on, so their neighbours' counts and shares take in part of that weight.", "The d shell of Sc is wide enough to take in part of the neighbours' states, so its weight in the filled states and at the Fermi level can be too high.", "These states are calculated without spin–orbit coupling, which would split In 5p."], "caution": "The crystal's structure or ground state is in some doubt; see the notes after the results.", "values": {"filled_shells": {"Sc 3d": {"electrons_per_atom": 1.7, "centre_eV": -2.01, "lower_mark_eV": -6.4, "upper_mark_eV": -0.7}, "In 5s": {"electrons_per_atom": 1.3, "centre_eV": -5.92, "lower_mark_eV": -7.3, "upper_mark_eV": -3.9}, "In 5p": {"electrons_per_atom": 2.8, "centre_eV": -1.76, "lower_mark_eV": -3.6, "upper_mark_eV": -0.8}, "O 2p": {"electrons_per_atom": 4.9, "centre_eV": -6.79, "lower_mark_eV": -7.5, "upper_mark_eV": -6.0}}, "states_at_the_fermi_level_per_eV_per_atom": 0.19, "mean_states_per_eV_per_atom_in_ranges_from_the_fermi_level": {"−1.5 to 0 eV": 0.62, "−0.3 to 0 eV": 0.086, "0 to 0.3 eV": 1.14, "0 to 1.5 eV": 1.04}, "shares_at_the_fermi_level_percent": {"Sc 3d": 86, "In 5p": 8, "In 5s": 1, "the rest": 5}, "states_at_the_fermi_level_per_eV_per_atom_of_its_element": {"Sc 3d": 0.29, "In 5s": 0.006, "In 5p": 0.056, "O 2p": 0.006}}, "structure": {"cell": {"a": 4.329, "c": 15.281}, "sites": [["Sc", "4c", 0, 0.5, 0], ["Sc", "4e", 0, 0, 0.1609], ["In", "4e", 0, 0, 0.3588], ["O", "2a", 0, 0, 0]], "relaxed_in": "r²SCAN", "starting_structure": "a calculated one from the Alexandria database"}, "ground_state": {"method": "r²SCAN", "program": "our DFT code", "energy_above_hull_meV_per_atom": 54, "magnetic_order": "none"}, "notes_on_the_results": {"notes": ["Within 1.5 eV of the Fermi level the density of states, per eV and atom and averaged over about 0.1 eV, is highest (1.49) at +1.45 eV. Within 1.5 eV of the Fermi level it is lowest (0.079) at −0.15 eV.", "The remaining notes are on the crystal's structure and ground state.", "The ground state's bands, in r²SCAN, touch or overlap only slightly, and that functional can close a real gap."]}, "run_times": {"this_property": ["Our DFT code, r²SCAN single point with density of states (7 atoms, 9×9×9 k-mesh, 16×16×16 k-mesh for the density of states): 16 s on 16 vCPUs (AMD EPYC)."]}}